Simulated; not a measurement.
{"formula": "Y3SBr7", "space_group": "P3m1", "property": "effective masses", "method": {"name": "r²SCAN+rVV10 without spin–orbit coupling or phonons, as the bare bands' conductivity masses, averaged over each edge's carriers at 300 K", "program": "The DFT code and BoltzTraP2 26.3.1", "known_error": "In our tests against HSE06 with spin–orbit coupling, r²SCAN's mean masses were 8% off for the electrons of 12 semiconductors and 13% off for the holes of nine, which were mostly too light."}, "notes": ["A carrier's mass is the harmonic mean over directions.", "The distance to the next band is the least at one k-point, among the states within 0.1 eV of the edge.", "The remaining notes are on the crystal's structure and ground state.", "The gap of a halide in r²SCAN+rVV10 is typically 25 to 35% too narrow, by our tests."], "structure": {"cell": {"a": 8.108, "c": 6.252}, "sites": [["Y", "3d", 0.1597, 0.8403, 0], ["S", "1a", 0, 0, 0.2177], ["Br", "1b", "1/3", "2/3", 0.7376], ["Br", "3d", 0.4968, 0.5032, 0.2393], ["Br", "3d", 0.8355, 0.1645, 0.7381]], "relaxed_in": "r²SCAN+rVV10", "starting_structure": "a calculated one, made by putting other elements into a structure from the Materials Project or the Crystallography Open Database and relaxing it with the learned potential PET-OMat"}, "values": {"electron_mass_mₑ": 1.4, "electron_masses_by_direction_mₑ": {"in the ab plane": 0.98, "along c": 6.7}, "electron_density_of_states_mass_mₑ": 2.6, "effective_density_of_conduction_states_at_300_K_per_cm3": 1.1e+20, "conduction_bottom_at": "Γ", "distance_to_the_next_conduction_band_eV": 0.0, "hole_mass_mₑ": 2.0, "hole_masses_by_direction_mₑ": {"in the ab plane": 5.2, "along c": 0.87}, "hole_density_of_states_mass_mₑ": 3.6, "effective_density_of_valence_states_at_300_K_per_cm3": 1.7e+20, "valence_top_at": "Γ", "distance_to_the_next_valence_band_eV": 0.14}, "ground_state": {"method": "r²SCAN+rVV10", "program": "dft", "energy_above_hull_meV_per_atom": 28, "magnetic_order": "none"}, "notes_on_the_results": {"notes": ["Two bands meet at the conduction bottom, to within 5 meV."]}, "run_times": {"this_property": ["r²SCAN+rVV10 single point with band energies, 2 runs (11 atoms, 36 k-points): 9 s (bands at 1 k-point) and 20 s (bands at 26 k-points) on 4 vCPUs (Intel Xeon).", "r²SCAN+rVV10 single point with band energies, 4 runs (11 atoms, 36 k-points): from 11 s (bands at 139 k-points) to 34 s (bands at 320 k-points) on 16 vCPUs (Intel Xeon), summing to 98 s.", "BoltzTraP2, band interpolation and Boltzmann transport (11 atoms, 8 bands, 290 irreducible k-points): 3 s on 4 vCPUs (AMD EPYC).", "Together these used 28 vCPU-minutes."]}}